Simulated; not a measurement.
{"step": "TaH3Cp2* → TaH3(Cp)* + (Cp)*", "abbreviations": {"Cp": "cyclopentadienyl, C5H5"}, "face": "ε-TaN(10-11)", "about": "Part of a network of reactions for the thermal atomic layer deposition of TaN on itself. The slab was cut from the crystal at rev-vdW-DF2's lattice (a = 5.210, c = 2.913 Å), and is 9.2 Å thick, with its lowest 58% of atoms held and N outermost. In rev-vdW-DF2 it had the lowest surface energy of 12 endings with the film's own formula, of 4 low-index faces that aren't polar, each in its smallest cell. In rev-vdW-DF2's tests of this slab with Cl, CO and an adatom, a finer k-mesh than the energies' moved an energy of adsorption by up to 0.02 eV (0.7%), a wider cell (where the site was the same) by 0.006 eV (0.3%), and more held layers by 0.03 eV (1.1%), where the percentages are of those energies' mean size. Vibrations are taken on a rigid slab, so by the reduced mass the stretch of a bond to one of its N, other than H's, can be a quarter or more too low. The film is taken to be this form of the crystal, though it may grow in another, or be amorphous.", "method": "Plane-wave PAW DFT in our DFT code. rev-vdW-DF2 made the structures and vibrations, from starts that learned potentials proposed, and r²SCAN+rVV10, optB88-vdW and RPBE are single points on those structures. optB88-vdW is close kin to rev-vdW-DF2, so their agreement shows little, and RPBE has no dispersion, so it binds large fragments too weakly. A star marks what is adsorbed. Each fragment is alone in its cell on a clean face, where a film that grows is crowded and rough. Energies are electronic, with no zero-point energy unless they say so. The slab is Ta84N84, with its lowest 98 atoms held, in a cell of 1.96 nm² by 27.5 Å, with a dipole correction. Its k-mesh is 2×2 shifted for structures and 2×2 shifted for energies, which are extrapolated from a Gaussian smearing of 0.2 eV. Each energy had a search for lower electronic states. rev-vdW-DF2's also tested for a magnet, and the other methods have spin only where it found one. Wavenumbers are with the slab held still, so by the reduced mass the stretch of a bond to one of its atoms is too low, by up to about half where that atom is much the lighter. Reactants and products are each at their lowest found, and apart, from runs that aren't among those timed here. For a metal complex that any cycle doses, a whole silane, H2, O2, O3 and N2O, that is only among the forms in which it lands from the gas. Free molecules and solids were relaxed in rev-vdW-DF2 too, in cells and meshes of their own, and each method has one cutoff for them and the slab. Atoms count as bonded within 1.22 times the sum of their covalent radii plus 0.1 Å, and hollows of different stacking aren't told apart.", "search": "The learned potential PET-MAD began 32 scans, and refined the lowest, which it also tried at 24 other places. Another learned potential climbed from 32 copies of the lowest tops. DFT tried 4 of the lowest paths, and a lower one may exist. Moves between sites and conformers are taken to be faster than the step. One calculator jumped between all these structures, which is the likely cause of any warning on its trajectory's energy.", "known_errors": ["Against 15 barriers of small molecules on Ru, Rh, Ir and NiAl, derived from measurements (three are those of functionals that match molecular beams, one of them RPBE), the mean absolute error was 0.41 eV (46% of the mean size) in rev-vdW-DF2, 0.50 (55%) in r²SCAN+rVV10, 0.35 (39%) in optB88-vdW and 0.16 (18%) in RPBE. On average rev-vdW-DF2 put the 7 from the gas 0.56 eV (77%) too low, the 5 splittings on the surface 0.29 eV (31%) too low and the 3 recombinations 0.28 eV (22%) too high. In rev-vdW-DF2, 29 differences between them of over 0.2 eV (0.87 on average) were 58% off, and 86% had the right sign. So rev-vdW-DF2 missed our pass mark (0.2 eV and 25%, with differences under 50% off and 85% right in sign). RPBE met it. Trends between faces are barely tested. No measured case had a halogen, a precursor or a large ligand, or was on Mo or a silicide.", "In all 26 whole reactions that were checked against tabulated enthalpies (of metal halides, carbonyls and RuO₄), all four methods put the way from the gaseous precursor to the film too far uphill, by a mean 1.6 to 1.9 eV a molecule (47% to 57% of the mean size). Their spread doesn't show this error, and how it's shared among the steps is unknown.", "A random 162 steps were searched again on PET-MAD alone, about three times as hard and from another seed. In rev-vdW-DF2 its top was over 0.1 eV lower (about 14% of a typical barrier) in 24, and that much higher in 11. Only 10 of the lower ones were converged saddles that lead to the products, and those were at most 0.5 eV lower.", "As a test of the program alone, VASP made r²SCAN+rVV10 single points on the same structures for 1099 steps of smaller fragments without spin. Its barriers differed from our DFT code's by a mean 0.004 eV (0.6% of their mean size), and by at most 0.03."], "outcome": "The top is a saddle that was converged on DFT's forces, with a negative curvature along its mode. DFT relaxations from its two sides gave the structures before and after it. Those could stop at 0.05 eV/Å, so either may be a shelf and no true minimum.", "top_above_the_reactants_eV": {"r²SCAN+rVV10": 0.58, "optB88-vdW": 0.52, "RPBE": 0.49}, "top_above_the_free_molecule_eV": {"r²SCAN+rVV10": -3.3, "optB88-vdW": -3.07, "RPBE": -0.91, "signs": "agree"}, "reaction_energy_eV": {"rev-vdW-DF2": -2.09, "r²SCAN+rVV10": -2.21, "optB88-vdW": -1.98, "RPBE": -1.85, "range": "0.36 eV, 18% of their mean size (0.23 eV without RPBE)", "signs": "agree"}, "rates": {"about": "By transition-state theory, at kT/h over the highest in free energy of the top and the two sides, with no tunnelling, diffusion or count of equivalent paths. Where two fragments meet, a constant is per site, and is to be multiplied by both coverages. The adsorbate's atoms vibrate harmonically on a rigid slab, with imaginary modes and those under 50 cm⁻¹ raised to that, which understates the entropy of what is loosely bound.", "°C": [200, 300, 400], "forward": {"rev-vdW-DF2_zero_point_change_to_the_top_eV": -0.1, "rev-vdW-DF2_prefactor_over_the_top_at_300_°C_per_s": "1.7e+13", "log10_rate_constant_per_s": {"rev-vdW-DF2": [8.4, 9.3, 10.0], "r²SCAN+rVV10": [8.0, 9.0, 9.7], "optB88-vdW": [8.6, 9.5, 10.1], "RPBE": [9.0, 9.8, 10.4], "range": [1.0, 0.8, 0.7], "range_without_RPBE": [0.6, 0.5, 0.4]}}, "backward": {"rev-vdW-DF2_zero_point_change_to_the_top_eV": -0.13, "rev-vdW-DF2_prefactor_over_the_top_at_300_°C_per_s": "3.1e+13", "log10_rate_constant_per_s": {"rev-vdW-DF2": [-13.2, -8.5, -5.1], "r²SCAN+rVV10": [-14.9, -9.9, -6.3], "optB88-vdW": [-11.8, -7.3, -4.1], "RPBE": [-10.2, -5.9, -3.0], "range": [4.7, 4.0, 3.3], "range_without_RPBE": [3.1, 2.6, 2.2]}}, "from_the_gas": {"about": "Of an ideal gas that is trapped at every collision, and then either leaves or takes this step, on 15 sites a nm².", "collisions_per_site_and_s_at_10_Pa": [4600.0, 4100.0, 3800.0], "log10_chance_per_collision": {"rev-vdW-DF2": [0.0, 0.0, 0.0], "r²SCAN+rVV10": [0.0, 0.0, 0.0], "optB88-vdW": [0.0, 0.0, 0.0], "RPBE": [0.0, 0.0, 0.0], "range": [0.0, 0.0, 0.0], "range_without_RPBE": [0.0, 0.0, 0.0]}}}, "in_rev-vdW-DF2": {"apart": {"TaH3Cp2*": "Ta to 1 N and 2 Ta; C to 1 Ta (×3); C to 2 Ta; H to 2 Ta; H to 1 Ta", "TaH3(Cp)*": "Ta to 2 N and 4 Ta; H to 1 Ta (×2); H to 2 Ta", "(Cp)*": "C to 1 Ta (×2); C to 2 Ta; C to 3 Ta"}, "along_the_path": {"before": {"eV_against_the_top_on_the_structures_mesh": -0.52, "parting_Ta1–C10_Å": 2.3, "bonded": "Ta to 1 N and 2 Ta; C to 1 Ta (×3); C to 2 Ta; H to 2 Ta; H to 1 Ta"}, "top": {"eV_against_the_top_on_the_structures_mesh": 0.0, "parting_Ta1–C10_Å": 3.19, "bonded": "Ta to 1 N and 2 Ta; C to 1 Ta (×2); C to 2 Ta; H to 1 Ta; H to 2 Ta (×2)"}, "after": {"eV_against_the_top_on_the_structures_mesh": -1.8, "parting_Ta1–C10_Å": 4.35, "bonded": "Ta to 1 N and 4 Ta; C to 1 Ta (×2); C to 2 Ta; C to 3 Ta; H to 1 Ta (×2); H to 2 Ta"}}, "at_the_top": {"bonds_to_the_slab_Å": {"Ta1–N(s)": [2.05], "Ta1–Ta(s)": [2.93, 3.08], "C4–Ta(s)": [2.25], "C6–Ta(s)": [2.34, 2.66], "C8–Ta(s)": [2.38], "H22–Ta(s)": [2.11], "H23–Ta(s)": [1.96, 2.11], "H24–Ta(s)": [2.15, 2.2]}, "own_bonds_Å": {"C2–C4": 1.45, "C4–C6": 1.51, "C6–C8": 1.52, "C2–C10": 1.37, "C8–C10": 1.48, "Ta1–C12": 2.42, "Ta1–C14": 2.35, "C12–C14": 1.42, "Ta1–C16": 2.34, "C14–C16": 1.44, "Ta1–C18": 2.39, "C16–C18": 1.44, "Ta1–C20": 2.42, "C12–C20": 1.42, "C18–C20": 1.44, "Ta1–H22": 1.89, "Ta1–H23": 2.06, "Ta1–H24": 1.8}, "bader_charge_e": -1.28, "bader_charges_e": {"Ta1": 1.72, "C2": -0.06, "C4": -0.29, "C6": -0.4, "C8": -0.31, "C10": -0.09, "C12": -0.12, "C14": -0.18, "C16": -0.19, "C18": -0.18, "C20": -0.13}, "work_function_eV": {"clean": 4.27, "with_it": 3.84}, "d_band_centre_of_the_bonded_atoms_when_clean_eV": 0.92, "largest_move_of_a_slab_atom_Å": 0.12, "wavenumbers_cm-1": "54i 29 56 58 81 108 126 140 189 224 268 276 319 322 331 357 536 553 576 583 626 667 672 694 748 754 767 779 780 794 802 819 826 845 850 852 894 925 926 934 979 988 1004 1031 1037 1053 1066 1086 1095 1146 1193 1236 1254 1299 1317 1327 1351 1377 1401 1407 1465 1728 2780 2968 3053 3056 3114 3127 3133 3144 3145 3159", "structure_Å": "Ta1 0.00 0.00 1.60; C2 2.39 2.34 2.45; H3 1.56 2.55 3.13; C4 3.10 3.39 1.74; H5 3.19 4.38 2.19; C6 4.32 2.75 1.10; H7 5.30 3.09 1.48; C8 4.03 1.25 1.21; H9 4.92 0.62 1.44; C10 2.93 1.11 2.19; H11 2.63 0.15 2.61; C12 -0.54 -1.10 3.68; H13 -0.07 -2.05 3.94; C14 -0.01 0.19 3.94; H15 0.92 0.40 4.47; C16 -0.92 1.16 3.41; H17 -0.84 2.24 3.48; C18 -2.01 0.45 2.81; H19 -2.93 0.88 2.42; C20 -1.76 -0.96 2.97; H21 -2.40 -1.76 2.62; H22 0.93 -1.64 1.59; H23 -0.91 1.40 0.39; H24 -0.93 -1.17 0.60; Ta(s) 0.00 1.02 -1.31; Ta(s) 0.84 -1.84 -0.51; N(s) 1.31 0.11 0.03; Ta(s) 2.93 3.79 -0.46; Ta(s) 5.65 2.79 -1.20; Ta(s) 3.19 0.34 -0.82; Ta(s) -2.72 1.94 -0.54; Ta(s) -2.48 -1.51 -0.85"}}, "notes": ["Whatever has over nine atoms other than H is in a wider cell than the rest. Each energy is taken against its own cell's clean slab."], "doubts": ["Some of these results are doubtful; see the notes after them."], "notes_on_the_results": {"doubts": ["TaH3Cp2* has a ring that lies on the slab, and holds its Ta by only one carbon, so it's well on the way to splitting.", "On PET-MAD the molecule broke as it landed in 28 of 112 tries, so it probably also has a faster way to split than this one."]}, "run_times": ["a search for a fragment's poses with the learned potential PET-MAD (192 atoms): 3,601 s on 16 vCPUs (Intel Xeon).", "a search for a step's saddles with the learned potential PET-MAD (192 atoms): 2,989 s on 16 vCPUs (Intel Xeon).", "rev-vdW-DF2 search for a saddle and its ends in our DFT code, with the learned potential PET-MAD choosing the steps, 2 runs (192 atoms): 14,314 to 27,957 s each on 16 vCPUs (Intel Xeon).", "rev-vdW-DF2 relaxation of a slab in our DFT code (168 atoms): 202 s on 16 vCPUs (Intel Xeon).", "a run of our DFT code that needed more memory, 2 runs (168 to 192 atoms): 312 to 467 s each on 16 vCPUs (AMD EPYC, Intel Xeon).", "rev-vdW-DF2 single point on a slab in our DFT code, with a search for lower electronic states, 2 runs (168 to 192 atoms): 582 to 890 s each on 32 vCPUs (AMD EPYC).", "r²SCAN+rVV10 single point on a slab in our DFT code, with a search for lower electronic states, 2 runs (168 to 192 atoms): 725 to 1,000 s each on 16 vCPUs (AMD EPYC, Intel Xeon).", "optB88-vdW single point on a slab in our DFT code, with a search for lower electronic states, 2 runs (168 to 192 atoms): 275 to 496 s each on 16 vCPUs (AMD EPYC, Intel Xeon).", "RPBE single point on a slab in our DFT code, with a search for lower electronic states, 2 runs (168 to 192 atoms): 360 to 431 s each on 16 vCPUs (AMD EPYC, Intel Xeon).", "rev-vdW-DF2 single point on a slab in our DFT code, with a search for lower electronic states (168 atoms): 192 s on 16 vCPUs (AMD EPYC).", "searches for saddles and their ends with a learned potential, and not DFT (192 atoms): 54 s on one shared H100.", "rev-vdW-DF2 force constants of an adsorbate by finite differences in our DFT code, 4 runs (192 atoms): 3,156 to 11,500 s each on 16 vCPUs (AMD EPYC, Intel Xeon)."]}